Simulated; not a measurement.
{"material": "amorphous Al₀.₈Zn₀.₂O₁.₄ on 4H-SiC", "family": "amorphous insulators on GaN and silicon carbide", "design": {"channel": "4H-SiC", "host": "Al", "guest": "Zn", "share": 0.2, "nitrogen": 0}, "what": "one cell of amorphous Al₀.₈Zn₀.₂O₁.₄", "formula": "Al44Zn11O77", "method": "Quenched from the melt with the learned potential PET-MAD, which also gave the vibrations, and relaxed with its cell in r²SCAN (our DFT code). The gap with vibrations is from one snapshot, so its difference from the gap at rest is noisy. A gap is at Γ. It passes over one filled level for every 20 anions, and up to as many empty ones that are spread over fewer than ten atoms. Our DFT code is version 0.2.0, and VASP is version 6.6.1, in our patched build r10. PET-MAD gives forces in two ways, as the gradient of its energy and by a quicker direct prediction, which needn't agree with it. This cell was quenched with the gradient, and the glasses in the method's own check against measurements with the direct forces. The optical permittivity is from r²SCAN in VASP.", "check_against_measurements": {"summary": "Barriers for holes were compared with 18 photoemission values from three groups, mostly of simple oxides on GaN. A change of insulator within one group's values was 0.63 eV off, against 1.03 eV for predicting no change, but among the metal oxides alone it was hardly better than predicting no change. Barriers for electrons failed the same check (1.6 eV off, no better than no change), and oxynitrides, the interface's own dipole and the other properties are unchecked.", "properties": {"barrier for holes": {"bar": "missed, with an error in a change of 0.63 eV, where 0.5 was allowed and predicting no change gives 1.03", "least_change_taken_as_resolved": "0.65 eV"}}, "failed": {"barrier for electrons": "an error in a change of 1.63 eV, against a bar of 0.50 and 1.60 for predicting no change"}}, "known_limit": "Against 12 measured cases on GaN and SiC, ten of this method's conduction edges were within about 0.8 eV, as often high as low. MgO's was about 3 eV too low, and that of an oxide of Al and Ti 1.5 eV too high. So a change in the barrier for electrons between insulators was no better than predicting none.", "caveats": ["By our own rule, a cell is partly crystallised if its cations' strongest Bragg peak is over half a perfect crystal's. Glassy ones have 0.15 to 0.4 of it, and some lie between.", "The hybrid's gaps of these glasses can miss those of real films by about 2 eV either way. Silica's is 9.9 eV against a measured 8.9 (Afanas'ev and Stesmans, 2000), and MgO's barriers on GaN are 2.3 eV for holes and 0.1 for electrons, against a measured 1.2 and 2.8 (Supardan and colleagues, 2019)."], "quench_ps": 13.8, "partly_crystallised": false, "density_g_cm3": 3.243, "optical_permittivity_zz": 2.776, "gap_ev": {"r2scan": 3.576, "hse06": 4.742, "dielectric_dependent_pbe0": 6.587, "dielectric_dependent_pbe0_with_vibrations": 6.328}, "cations": {"Al": {"anions_around": 4.318, "median_bond_angstrom": 1.789}, "Zn": {"anions_around": 4.091, "median_bond_angstrom": 2.011}}, "largest_force_left_ev_angstrom": 0.094, "structure_from_learned_potential": {"lattice_angstrom": [[11.809, 0.0, 0.0], [0.0, 11.809, 0.0], [0.0, 0.0, 11.809]], "sites_fractional": [["Al", 0.1443, 0.8131, 0.2424], ["O", 0.8204, 0.5436, 0.331], ["Al", 0.7316, 0.7128, 0.6967], ["O", 0.6158, 0.4193, 0.3283], ["O", 0.1649, 0.4406, 0.8284], ["O", 0.4468, 0.7404, 0.954], ["Al", 0.3308, 0.488, 0.526], ["O", 0.4096, 0.5674, 0.6278], ["O", 0.6156, 0.2576, 0.5393], ["Al", 0.3952, 0.0991, 0.9005], ["Zn", 0.3246, 0.7109, 0.6543], ["O", 0.2541, 0.3366, 0.0427], ["Al", 0.9974, 0.2197, 0.2743], ["Al", 0.448, 0.1834, 0.224], ["Al", 0.5723, 0.1054, 0.5899], ["Al", 0.2372, 0.1203, 0.3979], ["Al", 0.0657, 0.1123, 0.6122], ["O", 0.3115, 0.2839, 0.6977], ["O", 0.2992, 0.9871, 0.3922], ["Zn", 0.5669, 0.7484, 0.051], ["O", 0.6847, 0.6433, 0.0509], ["Al", 0.9062, 0.3478, 0.59], ["Al", 0.4036, 0.3456, 0.0181], ["Al", 0.833, 0.4711, 0.7544], ["Al", 0.6173, 0.9873, 0.1563], ["O", 0.7426, 0.9852, 0.8324], ["O", 0.139, 0.564, 0.9959], ["Al", 0.3385, 0.8496, 0.4205], ["O", 0.8935, 0.1227, 0.336], ["O", 0.5657, 0.4053, 0.7121], ["O", 0.8444, 0.9048, 0.4263], ["Al", 0.5711, 0.5539, 0.6565], ["O", 0.9965, 0.9907, 0.5636], ["O", 0.807, 0.8388, 0.6666], ["O", 0.0321, 0.2646, 0.5735], ["O", 0.4879, 0.0537, 0.1636], ["O", 0.3424, 0.0529, 0.772], ["O", 0.0346, 0.7774, 0.1225], ["O", 0.4194, 0.4673, 0.9365], ["Al", 0.9058, 0.8738, 0.5609], ["Al", 0.9654, 0.9, 0.0773], ["Al", 0.4219, 0.2628, 0.4731], ["Zn", 0.3551, 0.9706, 0.2264], ["O", 0.4378, 0.2396, 0.9182], ["O", 0.5714, 0.9601, 0.6502], ["O", 0.418, 0.827, 0.2995], ["Al", 0.1765, 0.5886, 0.8497], ["Al", 0.9704, 0.2174, 0.0438], ["O", 0.101, 0.1723, 0.3756], ["O", 0.0738, 0.1809, 0.1436], ["O", 0.2926, 0.0654, 0.0034], ["O", 0.2301, 0.8957, 0.1501], ["O", 0.4061, 0.812, 0.5452], ["O", 0.9121, 0.1221, 0.939], ["O", 0.5771, 0.5947, 0.8269], ["Al", 0.7956, 0.0308, 0.9646], ["Al", 0.0185, 0.0376, 0.8629], ["O", 0.615, 0.1569, 0.7297], ["O", 0.1903, 0.4349, 0.5404], ["O", 0.1997, 0.8202, 0.6476], ["O", 0.0056, 0.3504, 0.989], ["Zn", 0.3873, 0.8687, 0.8714], ["O", 0.6655, 0.0721, 0.477], ["Zn", 0.8716, 0.4436, 0.0507], ["O", 0.9749, 0.5326, 0.1602], ["Al", 0.129, 0.3133, 0.448], ["Al", 0.6468, 0.2058, 0.4021], ["Zn", 0.2267, 0.1829, 0.1076], ["O", 0.5656, 0.629, 0.2923], ["Al", 0.7075, 0.9513, 0.4052], ["Zn", 0.1159, 0.8516, 0.5031], ["O", 0.5071, 0.9903, 0.8967], ["O", 0.064, 0.9011, 0.3352], ["Al", 0.5476, 0.8343, 0.5694], ["O", 0.431, 0.1423, 0.5648], ["O", 0.2778, 0.2633, 0.4356], ["O", 0.8136, 0.5022, 0.8967], ["O", 0.801, 0.3296, 0.7048], ["O", 0.7225, 0.427, 0.1171], ["O", 0.904, 0.9819, 0.1821], ["O", 0.8575, 0.8937, 0.9762], ["O", 0.4431, 0.4062, 0.475], ["Zn", 0.7096, 0.5738, 0.2001], ["O", 0.3414, 0.5693, 0.3974], ["Al", 0.6568, 0.2955, 0.6774], ["Al", 0.635, 0.3451, 0.1982], ["Al", 0.1412, 0.4092, 0.9738], ["Al", 0.5527, 0.7753, 0.3003], ["O", 0.0783, 0.6741, 0.7805], ["O", 0.8771, 0.236, 0.155], ["O", 0.6162, 0.5405, 0.5042], ["O", 0.9883, 0.7532, 0.5518], ["O", 0.2219, 0.8595, 0.8871], ["Al", 0.0772, 0.6306, 0.1151], ["Al", 0.7279, 0.4722, 0.4252], ["O", 0.2047, 0.1014, 0.5629], ["Al", 0.4384, 0.6057, 0.8846], ["O", 0.7469, 0.5673, 0.6802], ["O", 0.6118, 0.8401, 0.4299], ["Al", 0.2075, 0.6223, 0.3532], ["O", 0.9578, 0.4716, 0.6665], ["O", 0.3102, 0.6412, 0.8132], ["O", 0.3056, 0.1492, 0.2455], ["Al", 0.6053, 0.0164, 0.7873], ["Al", 0.3124, 0.1379, 0.6586], ["O", 0.49, 0.3084, 0.1433], ["O", 0.6052, 0.8404, 0.1732], ["Al", 0.1229, 0.8189, 0.7742], ["O", 0.0673, 0.9827, 0.9966], ["O", 0.7023, 0.0087, 0.2734], ["Al", 0.8407, 0.8607, 0.824], ["O", 0.5943, 0.7198, 0.6466], ["O", 0.0216, 0.3608, 0.3385], ["O", 0.1856, 0.6642, 0.2116], ["Zn", 0.4294, 0.3531, 0.7883], ["O", 0.9908, 0.8995, 0.7978], ["Al", 0.9408, 0.9794, 0.3303], ["Zn", 0.013, 0.6175, 0.6237], ["O", 0.8145, 0.3678, 0.4798], ["Zn", 0.1682, 0.3627, 0.6887], ["O", 0.0729, 0.5745, 0.3874], ["Al", 0.7973, 0.1179, 0.2112], ["O", 0.5005, 0.2047, 0.3598], ["O", 0.7647, 0.7314, 0.8417], ["Al", 0.9679, 0.5037, 0.3109], ["Al", 0.706, 0.6077, 0.91], ["O", 0.0722, 0.1218, 0.7598], ["O", 0.6925, 0.2229, 0.2621], ["O", 0.7107, 0.0719, 0.0738], ["Al", 0.2083, 0.943, 0.0121], ["O", 0.2161, 0.7686, 0.3936], ["Al", 0.5114, 0.5196, 0.391]]}, "structure_after_r2scan": {"lattice_angstrom": [[12.17, -0.127, -0.336], [-0.127, 11.589, 0.301], [-0.336, 0.301, 11.41]], "sites_fractional": [["Al", 0.141, 0.7974, 0.2514], ["O", 0.8102, 0.5743, 0.3274], ["Al", 0.746, 0.7097, 0.6866], ["O", 0.618, 0.4312, 0.3258], ["O", 0.1683, 0.4338, 0.8332], ["O", 0.4536, 0.7579, 0.8706], ["Al", 0.3355, 0.4604, 0.5819], ["O", 0.442, 0.5384, 0.6754], ["O", 0.6436, 0.2574, 0.5326], ["Al", 0.4171, 0.0847, 0.9287], ["Zn", 0.3017, 0.7055, 0.633], ["O", 0.252, 0.3256, 0.044], ["Al", 0.9984, 0.2219, 0.2733], ["Al", 0.4427, 0.1904, 0.2121], ["Al", 0.5767, 0.0992, 0.589], ["Al", 0.2347, 0.1212, 0.3631], ["Al", 0.0713, 0.1231, 0.6331], ["O", 0.3492, 0.3149, 0.687], ["O", 0.2634, 0.9913, 0.436], ["Zn", 0.5522, 0.7658, 0.0023], ["O", 0.6813, 0.674, 0.0429], ["Al", 0.9179, 0.355, 0.5931], ["Al", 0.3922, 0.3519, 0.0096], ["Al", 0.848, 0.4664, 0.7639], ["Al", 0.603, 0.9956, 0.114], ["O", 0.7443, 0.9717, 0.8383], ["O", 0.1356, 0.5559, 0.0071], ["Al", 0.3304, 0.8621, 0.4283], ["O", 0.8894, 0.1233, 0.3208], ["O", 0.604, 0.3913, 0.7263], ["O", 0.8443, 0.9102, 0.4215], ["Al", 0.5968, 0.5431, 0.6708], ["O", 0.0082, 0.007, 0.5637], ["O", 0.8114, 0.8437, 0.6553], ["O", 0.0208, 0.2582, 0.573], ["O", 0.4868, 0.0775, 0.1345], ["O", 0.3737, 0.0504, 0.7813], ["O", 0.0353, 0.7585, 0.1305], ["O", 0.4205, 0.4722, 0.9219], ["Al", 0.9159, 0.8883, 0.563], ["Al", 0.9725, 0.8876, 0.0864], ["Al", 0.4138, 0.2702, 0.4584], ["Zn", 0.3607, 0.9671, 0.1811], ["O", 0.4299, 0.2356, 0.9269], ["O", 0.569, 0.9526, 0.657], ["O", 0.4154, 0.8745, 0.3129], ["Al", 0.1726, 0.5863, 0.8502], ["Al", 0.9665, 0.2146, 0.0351], ["O", 0.0993, 0.1581, 0.3775], ["O", 0.0699, 0.179, 0.1436], ["O", 0.2962, 0.0381, 0.0055], ["O", 0.2337, 0.8629, 0.1511], ["O", 0.4093, 0.8082, 0.5491], ["O", 0.914, 0.1113, 0.9372], ["O", 0.5925, 0.5838, 0.8306], ["Al", 0.8064, 0.014, 0.9768], ["Al", 0.0179, 0.0301, 0.8721], ["O", 0.6241, 0.1471, 0.732], ["O", 0.1943, 0.4001, 0.5509], ["O", 0.2164, 0.8482, 0.6575], ["O", 0.0039, 0.3489, 0.9781], ["Zn", 0.3369, 0.8684, 0.7955], ["O", 0.6529, 0.0632, 0.466], ["Zn", 0.8666, 0.423, 0.0646], ["O", 0.96, 0.5198, 0.1791], ["Al", 0.1339, 0.2927, 0.4597], ["Al", 0.6398, 0.2037, 0.3931], ["Zn", 0.2123, 0.1626, 0.0862], ["O", 0.503, 0.6409, 0.3121], ["Al", 0.7042, 0.9478, 0.3929], ["Zn", 0.1292, 0.9036, 0.4993], ["O", 0.5399, 0.9961, 0.9369], ["O", 0.055, 0.9011, 0.3171], ["Al", 0.5497, 0.8278, 0.5688], ["O", 0.441, 0.1544, 0.5656], ["O", 0.278, 0.2591, 0.4068], ["O", 0.8185, 0.4961, 0.9069], ["O", 0.8181, 0.323, 0.7026], ["O", 0.712, 0.4455, 0.107], ["O", 0.8929, 0.9783, 0.1631], ["O", 0.8708, 0.8771, 0.976], ["O", 0.4257, 0.4209, 0.4671], ["Zn", 0.7408, 0.5984, 0.1784], ["O", 0.2794, 0.5926, 0.5159], ["Al", 0.6791, 0.2825, 0.6803], ["Al", 0.6242, 0.3645, 0.1901], ["Al", 0.1374, 0.4025, 0.9791], ["Al", 0.5265, 0.7869, 0.2931], ["O", 0.0712, 0.6656, 0.774], ["O", 0.8738, 0.2494, 0.1392], ["O", 0.6255, 0.5284, 0.5119], ["O", 0.0171, 0.7841, 0.5853], ["O", 0.197, 0.8441, 0.8784], ["Al", 0.0703, 0.6079, 0.1317], ["Al", 0.7315, 0.4864, 0.4239], ["O", 0.2067, 0.1552, 0.6032], ["Al", 0.4405, 0.6022, 0.8287], ["O", 0.7642, 0.5629, 0.6767], ["O", 0.6097, 0.8356, 0.4235], ["Al", 0.1749, 0.6207, 0.4087], ["O", 0.9665, 0.4708, 0.6785], ["O", 0.2951, 0.6332, 0.7919], ["O", 0.3079, 0.1282, 0.2301], ["Al", 0.608, 0.006, 0.8017], ["Al", 0.3374, 0.1578, 0.6705], ["O", 0.4814, 0.3261, 0.1414], ["O", 0.5616, 0.8466, 0.1489], ["Al", 0.1006, 0.8139, 0.7465], ["O", 0.074, 0.9745, 0.0103], ["O", 0.6905, 0.0072, 0.2514], ["Al", 0.843, 0.8577, 0.8213], ["O", 0.6097, 0.7096, 0.6388], ["O", 0.0298, 0.3574, 0.3429], ["O", 0.1633, 0.6327, 0.2529], ["Zn", 0.4692, 0.3601, 0.7991], ["O", 0.9849, 0.9042, 0.791], ["Al", 0.934, 0.9783, 0.3148], ["Zn", 0.017, 0.6152, 0.6069], ["O", 0.8517, 0.4073, 0.4613], ["Zn", 0.1743, 0.3374, 0.7071], ["O", 0.0384, 0.5775, 0.4385], ["Al", 0.7823, 0.1312, 0.1982], ["O", 0.4961, 0.2137, 0.3533], ["O", 0.7793, 0.7214, 0.8365], ["Al", 0.9475, 0.4916, 0.343], ["Al", 0.7142, 0.6031, 0.9168], ["O", 0.0807, 0.131, 0.7851], ["O", 0.6868, 0.2346, 0.2529], ["O", 0.7145, 0.0845, 0.0558], ["Al", 0.2045, 0.9148, 0.0067], ["O", 0.2104, 0.775, 0.3996], ["Al", 0.5212, 0.5168, 0.3986]]}, "run_times": ["r²SCAN and HSE06 on the channel's crystal in our DFT code (8 atoms): 8 s on 16 vCPUs (Intel Xeon).", "melt and quench of the insulator on the channel with PET-MAD, 10 runs (300 atoms): 749 to 1,697 s each on 16 vCPUs (AMD EPYC, Intel Xeon).", "r²SCAN relaxation of the stack in our DFT code, 10 runs (396 atoms): 155 to 373 s each on 16 vCPUs (AMD EPYC, Intel Xeon).", "melt, quench and vibrations of the glass with PET-MAD, on its energy's gradient, 6 runs (132 atoms): 2,473 to 5,121 s each on 4 vCPUs (AMD EPYC, Intel Xeon).", "r²SCAN relaxation of the glass in our DFT code, 6 runs (132 atoms): 145 to 935 s each on 16 vCPUs (AMD EPYC, Intel Xeon).", "levels of the glass in our DFT code, once with HSE06 and twice with dielectric-dependent PBE0, 6 runs (132 atoms): 199 to 347 s each on 16 vCPUs (AMD EPYC, Intel Xeon)."]}